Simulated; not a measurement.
{"molecule": "SnMe3(vinyl)", "what": "How trimethyl(vinyl)tin ionises, takes up an electron and breaks into ions, in the gas", "formula": "C5H12Sn", "ligands": {"Me": "methyl", "vinyl": "vinyl"}, "about": "Each species is calculated as one molecule in vacuum, in its lowest form found. Molecules are chosen to fill series, and some have never been made.", "series": ["The ions of MMe3(vinyl), in the gas", "The ions of SnMe3X, in the gas", "The ions of SnMeₙ(vinyl), in the gas", "The ions of SnMe₄₋ₙ(vinyl)ₙ, in the gas", "Ions by the loss of Me from MMe3(vinyl), in the gas", "Ions by the loss of Me from SnMe3X, in the gas", "Ions by the loss of Me from SnMeₙ(vinyl), in the gas", "Ions by the loss of vinyl from MMe3(vinyl), in the gas", "Ions by the loss of X from SnMe3X, in the gas", "Ions by the loss of vinyl from SnMeₙ(vinyl), in the gas"], "method": {"program": "PySCF 2.15.1, with density fitting. Our own code converges most of its orbitals, by direct minimisation, moves the atoms, and does some of its sums in a faster order.", "structures": "Relaxed in ωB97X-D3(BJ) and def2-TZVP (def2-SVP on C and H past 12 atoms), with core potentials beyond Kr, and with diffuse s and p functions for an anion. Differences of its forces gave the harmonic vibrations. Hirshfeld's charges and spins rest on spherical, spin-restricted Hartree–Fock atoms in their ground configurations, with fractional fillings.", "search": "A neutral's shapes, conformers and spins were searched with the learned potential OrbMol-v2, and then with DFT. Each ion was relaxed in its likely spins, first in def2-SVP, from the neutral's structure, from forms that the potential proposed and, with up to 8 atoms, from stretched and bent ones. It's the lowest form that any start reached, even if its bonds changed. Other isomers weren't searched for, and may lie lower.", "energies": "Differences of single points on those structures, with all electrons and scalar relativity (X2C), in x2c-TZVPPall with diffuse s, p and d functions (on H, x2c-TZVPall with a diffuse s). Each electronic state is the lowest found in ωB97X-D3(BJ), and the other methods start from it. Open shells are unrestricted, and so is a singlet where that was found to lower it. The main method is ωB97M-V, whose VV10 term is added after convergence, and B2GP-PLYP is a double hybrid. Each species has the spin that is lowest in ωB97M-V, unless all three other functionals put another lower. PBE0, and r²SCAN more so, tend to spread a hole or an extra electron too widely, which makes such ions too stable. An anion counts only if it holds its electron, in ωB97M-V and at its own structure, since the energy of one that doesn't depends on the basis.", "CCSD(T)": "On BHandHLYP's determinant of the same state, in x2c-QZVPPall with diffuse s to f functions (on H, x2c-TZVPPall with diffuse s and p). The empty orbitals are cut to the natural ones with fillings over about 10⁻⁴, and MP2 adds the rest. The valence is correlated, with the outer core of groups 1 to 12 and the filled d shell of groups 13 and 14. It isn't extrapolated to a complete basis.", "shared_terms": "Every method's value includes the same spin–orbit shift, from two-component X2C with Boettger's screening, in a split-valence basis, with 30% exact and 70% non-collinear Slater exchange, whose spin part is scaled where a transition metal's spin would otherwise change. In tests that scaling itself lowered a state by up to 0.14 eV (2% of an ionisation energy), and which states had it isn't recorded. The shift can also miss much of a degenerate level's lowering, which matters most in small radicals of heavy metals. Adiabatic values and thresholds are for 0 K, with the same unscaled zero-point energies. Vertical ones have none. An affinity is positive where the anion lies below the neutral.", "neutrals_whose_search_was_refined_in_PBE0-D3(BJ)_in_dft": ["SnMe3(vinyl)", "CH3", "SnMe3", "C2H3"]}, "checks_against_measurements": ["On 58 measured vertical ionisation energies of main-group molecules (all closed-shell, and mostly halides, hydrides and organics), ωB97M-V is off by a mean of 0.14 eV (1.3%), which passes the limit of 3% that was set beforehand, as do its trends. It had no case like this one, so this counts as unchecked.", "On 34 measured adiabatic ionisation energies of main-group molecules (mostly small hydrides, halides and alkyls, and none of Ga, In, Sn or Zn), ωB97M-V is off by a mean of 0.16 eV (1.6%), which passes the limit of 3% that was set beforehand, as do its trends. It had no case like this one, so this counts as unchecked.", "On 16 measured thresholds of dissociative ionisation (of halomethanes, three hydrides and three carbonyls), ωB97M-V is off by a mean of 0.25 eV (2.1%), which passes the limit of 3% that was set beforehand, as do its trends. It had no case like this one, so this counts as unchecked.", "Vertical affinities and the other thresholds have no check of their own."], "check_of_the_search": "120 of these molecules, of up to 25 atoms, were drawn at random and calculated again from other starts, with twice the search. Of 63 main-group ones, 59 kept their ionisation energies and adiabatic affinity within 0.05 eV (about 0.5% of an ionisation energy), and in 1 a value changed by over 0.2 eV or only one search found the ion. Of 57 with a transition metal, 54 kept their ionisation energies and adiabatic affinity within 0.05 eV (about 0.5% of an ionisation energy), and in none a value changed by over 0.2 eV or only one search found the ion.", "check_in_a_second_code": "Psi4 1.11 repeated ωB97M-V's single points for 56 small molecules drawn at random, from its own first guess and with no search for the electronic state. Of 99 adiabatic ionisation energies and affinities, 88 agree within 0.02 eV (about 0.2% of an ionisation energy, or 1% of an affinity), and 9 differ by over 0.1 eV. In 8 of those Psi4's total energies are the higher, as they would be if it stopped in a higher state. The median difference is 0.3 meV. ", "ionisation": {"vertical_ionisation_energy": {"eV": {"ωB97M-V": 9.44, "PBE0-D3(BJ)": 9.05, "r²SCAN-D4": 8.85, "B2GP-PLYP-D3(BJ)": 9.47, "CCSD(T)": 9.52}, "agreement": "They agree on its sign, and span 0.67 eV (7% of ωB97M-V's).", "of_which_eV": {"spin–orbit": -0.02}}, "adiabatic_ionisation_energy": {"eV": {"ωB97M-V": 8.57, "PBE0-D3(BJ)": 8.41, "r²SCAN-D4": 8.29, "B2GP-PLYP-D3(BJ)": 8.49, "CCSD(T)": 8.65}, "agreement": "They agree on its sign, and span 0.36 eV (4% of ωB97M-V's).", "of_which_eV": {"zero-point": -0.06, "spin–orbit": 0.0}}, "the_ion's_relaxation_from_the_neutral's_structure_in_ωB97M-V_eV": -0.82, "the_orbital_that_is_emptied_in_ωB97M-V": {"percent_on": {"C 2p": 85, "Sn 5p": 8}, "rms_radius_Å": 2.4, "without_that_electron_it_is_a": "doublet"}}, "attachment": {"notes": ["At the neutral's structure, SnMe3(vinyl)⁻ isn't bound in these calculations, so no vertical affinity is given.", "No form of SnMe3(vinyl)⁻ was found that holds its electron and lies less than 1 eV above SnMe3(vinyl), in ωB97X-D3(BJ) and without zero-point energy."]}, "breaking": {"a_threshold_is": "The least energy that an electron has to bring, for two parts at rest in their lowest forms. An ion can appear later than that, since no barrier or rate of breaking is calculated, and attachment happens only at the molecule's resonances, which aren't calculated either. A negative threshold means that the step gives out energy. To break a bond into neutrals or an ion pair, an electron usually has to excite the molecule first, which can take several eV more than the energy given. Only the breaks that are listed were calculated, and another, such as one within a ligand or the loss of H2 or HX, may need less.", "breaks": [{"parts": [{"species": "SnMe2(vinyl)", "name": "dimethyl(vinyl)tin", "spins": {"SnMe2(vinyl)": "doublet", "SnMe2(vinyl)⁺": "singlet", "SnMe2(vinyl)⁻": "singlet"}, "in_ωB97M-V_eV": {"adiabatic ionisation energy": 6.26, "adiabatic electron affinity": 1.7}}, {"species": "CH3", "name": "methyl radical", "spins": {"CH3": "doublet", "CH3⁺": "singlet", "CH3⁻": "singlet"}, "in_ωB97M-V_eV": {"adiabatic ionisation energy": 9.74, "adiabatic electron affinity": 0.05}}], "thresholds": [{"bond dissociation energy at 0 K": "SnMe3(vinyl) → SnMe2(vinyl) + CH3", "eV": {"ωB97M-V": 2.97, "PBE0-D3(BJ)": 2.86, "r²SCAN-D4": 2.65, "B2GP-PLYP-D3(BJ)": 2.9, "CCSD(T)": 2.99}, "agreement": "They agree on its sign, and span 0.34 eV (11% of ωB97M-V's).", "of_which_eV": {"zero-point": -0.19, "spin–orbit": 0.0}}, {"dissociative ionisation": "e⁻ + SnMe3(vinyl) → SnMe2(vinyl)⁺ + CH3 + 2 e⁻", "eV": {"ωB97M-V": 9.23, "PBE0-D3(BJ)": 9.11, "r²SCAN-D4": 9.01, "B2GP-PLYP-D3(BJ)": 9.13, "CCSD(T)": 9.3}, "agreement": "They agree on its sign, and span 0.29 eV (3% of ωB97M-V's).", "of_which_eV": {"zero-point": -0.16, "spin–orbit": 0.0}, "dissociation_energy_of_SnMe3(vinyl)⁺_into_these_in_ωB97M-V_eV": 0.65}, {"dissociative ionisation": "e⁻ + SnMe3(vinyl) → SnMe2(vinyl) + CH3⁺ + 2 e⁻", "eV": {"ωB97M-V": 12.7, "PBE0-D3(BJ)": 12.85, "r²SCAN-D4": 12.8, "B2GP-PLYP-D3(BJ)": 12.67, "CCSD(T)": 12.79}, "agreement": "They agree on its sign, and span 0.18 eV (1% of ωB97M-V's).", "of_which_eV": {"zero-point": -0.15, "spin–orbit": 0.0}, "dissociation_energy_of_SnMe3(vinyl)⁺_into_these_in_ωB97M-V_eV": 4.13}, {"dissociative attachment": "e⁻ + SnMe3(vinyl) → SnMe2(vinyl)⁻ + CH3", "eV": {"ωB97M-V": 1.27, "PBE0-D3(BJ)": 1.26, "r²SCAN-D4": 1.02, "B2GP-PLYP-D3(BJ)": 1.2, "CCSD(T)": 1.23}, "agreement": "They agree on its sign, and span 0.25 eV (20% of ωB97M-V's).", "of_which_eV": {"zero-point": -0.27, "spin–orbit": 0.0}}, {"dissociative attachment": "e⁻ + SnMe3(vinyl) → SnMe2(vinyl) + CH3⁻", "eV": {"ωB97M-V": 2.92, "PBE0-D3(BJ)": 2.93, "r²SCAN-D4": 2.78, "B2GP-PLYP-D3(BJ)": 2.95, "CCSD(T)": 2.93}, "agreement": "They agree on its sign, and span 0.17 eV (6% of ωB97M-V's).", "of_which_eV": {"zero-point": -0.22, "spin–orbit": 0.0}}, {"ion pair": "e⁻ + SnMe3(vinyl) → SnMe2(vinyl)⁺ + CH3⁻ + e⁻", "eV": {"ωB97M-V": 9.17, "PBE0-D3(BJ)": 9.18, "r²SCAN-D4": 9.14, "B2GP-PLYP-D3(BJ)": 9.17, "CCSD(T)": 9.25}, "agreement": "They agree on its sign, and span 0.11 eV (1% of ωB97M-V's).", "of_which_eV": {"zero-point": -0.19, "spin–orbit": 0.0}}]}, {"parts": [{"species": "SnMe3", "name": "trimethyltin", "spins": {"SnMe3": "doublet", "SnMe3⁺": "singlet", "SnMe3⁻": "singlet"}, "in_ωB97M-V_eV": {"adiabatic ionisation energy": 6.3, "adiabatic electron affinity": 1.56}}, {"species": "C2H3", "name": "vinyl radical", "spins": {"C2H3": "doublet", "C2H3⁺": "singlet", "C2H3⁻": "singlet"}, "in_ωB97M-V_eV": {"adiabatic ionisation energy": 8.45, "adiabatic electron affinity": 0.7}}], "thresholds": [{"bond dissociation energy at 0 K": "SnMe3(vinyl) → SnMe3 + C2H3", "eV": {"ωB97M-V": 3.31, "PBE0-D3(BJ)": 3.2, "r²SCAN-D4": 3.01, "B2GP-PLYP-D3(BJ)": 3.32, "CCSD(T)": 3.37}, "agreement": "They agree on its sign, and span 0.36 eV (11% of ωB97M-V's).", "of_which_eV": {"zero-point": -0.17, "spin–orbit": 0.0}}, {"dissociative ionisation": "e⁻ + SnMe3(vinyl) → SnMe3⁺ + C2H3 + 2 e⁻", "eV": {"ωB97M-V": 9.62, "PBE0-D3(BJ)": 9.49, "r²SCAN-D4": 9.41, "B2GP-PLYP-D3(BJ)": 9.61, "CCSD(T)": 9.73}, "agreement": "They agree on its sign, and span 0.32 eV (3% of ωB97M-V's).", "of_which_eV": {"zero-point": -0.15, "spin–orbit": 0.0}, "dissociation_energy_of_SnMe3(vinyl)⁺_into_these_in_ωB97M-V_eV": 1.04}, {"dissociative ionisation": "e⁻ + SnMe3(vinyl) → SnMe3 + C2H3⁺ + 2 e⁻", "eV": {"ωB97M-V": 11.77, "PBE0-D3(BJ)": 11.9, "r²SCAN-D4": 11.76, "B2GP-PLYP-D3(BJ)": 11.89, "CCSD(T)": 11.99}, "agreement": "They agree on its sign, and span 0.23 eV (2% of ωB97M-V's).", "of_which_eV": {"zero-point": -0.22, "spin–orbit": 0.0}, "dissociation_energy_of_SnMe3(vinyl)⁺_into_these_in_ωB97M-V_eV": 3.2}, {"dissociative attachment": "e⁻ + SnMe3(vinyl) → SnMe3⁻ + C2H3", "eV": {"ωB97M-V": 1.75, "PBE0-D3(BJ)": 1.72, "r²SCAN-D4": 1.49, "B2GP-PLYP-D3(BJ)": 1.76, "CCSD(T)": 1.74}, "agreement": "They agree on its sign, and span 0.27 eV (15% of ωB97M-V's).", "of_which_eV": {"zero-point": -0.24, "spin–orbit": 0.0}}, {"dissociative attachment": "e⁻ + SnMe3(vinyl) → SnMe3 + C2H3⁻", "eV": {"ωB97M-V": 2.61, "PBE0-D3(BJ)": 2.68, "r²SCAN-D4": 2.55, "B2GP-PLYP-D3(BJ)": 2.72, "CCSD(T)": 2.7}, "agreement": "They agree on its sign, and span 0.17 eV (7% of ωB97M-V's).", "of_which_eV": {"zero-point": -0.19, "spin–orbit": 0.0}}, {"ion pair": "e⁻ + SnMe3(vinyl) → SnMe3⁺ + C2H3⁻ + e⁻", "eV": {"ωB97M-V": 8.92, "PBE0-D3(BJ)": 8.97, "r²SCAN-D4": 8.95, "B2GP-PLYP-D3(BJ)": 9.01, "CCSD(T)": 9.06}, "agreement": "They agree on its sign, and span 0.14 eV (2% of ωB97M-V's).", "of_which_eV": {"zero-point": -0.17, "spin–orbit": 0.0}}]}], "notes": ["In ωB97M-V the lowest dissociative ionisation here is e⁻ + SnMe3(vinyl) → SnMe2(vinyl)⁺ + CH3 + 2 e⁻, at 9.23 eV. It's the lowest in the other methods too.", "In ωB97M-V the lowest dissociative attachment here is e⁻ + SnMe3(vinyl) → SnMe2(vinyl)⁻ + CH3, at 1.27 eV. It's the lowest in the other methods too."]}, "structures": [{"species": "SnMe3(vinyl)", "spin": "singlet", "in_ωB97X-D3(BJ)": {"parts": [{"part": "Sn", "count": 1, "Hirshfeld_charge_e": 0.52}, {"part": "Me", "count": 3, "distances_Å": {"Sn–C": 2.134}, "Hirshfeld_charge_e": -0.12}, {"part": "vinyl", "count": 1, "distances_Å": {"Sn–C": 2.125}, "Hirshfeld_charge_e": -0.15}], "angles_degrees": {"C–Sn–C": [107, 109, 110]}, "zero_point_energy_eV": 4.099, "atoms_Å": "Sn 0.000 0.000 0.000; C -1.719 0.616 -1.106; H -2.615 0.078 -0.761; H -1.583 0.409 -2.178; H -1.892 1.695 -0.978; C 1.707 1.131 -0.598; H 1.911 0.978 -1.668; H 2.597 0.822 -0.030; H 1.541 2.205 -0.428; C 0.341 -2.082 -0.325; H 1.244 -2.412 0.211; H -0.512 -2.676 0.035; H 0.477 -2.288 -1.397; C 0.486 1.168 2.778; C -0.312 0.361 2.070; H 0.331 1.358 3.848; H 1.341 1.684 2.322; H -1.147 -0.123 2.594"}}, {"species": "SnMe3(vinyl)⁺", "spin": "doublet", "⟨S²⟩_in_ωB97M-V": 0.76, "starts_relaxed": {"by the learned potential": 28, "by DFT": 2}, "in_ωB97X-D3(BJ)": {"parts": [{"part": "Sn", "count": 1, "Hirshfeld_charge_e": 0.66, "Hirshfeld_spin": 0.14}, {"part": "Me", "count": 1, "distances_Å": {"Sn–C": 2.518}, "Hirshfeld_charge_e": 0.27, "Hirshfeld_spin": 0.73}, {"part": "Me", "count": 2, "distances_Å": {"Sn–C": 2.104}, "Hirshfeld_charge_e": 0.01, "Hirshfeld_spin": 0.03}, {"part": "vinyl", "count": 1, "distances_Å": {"Sn–C": 2.08}, "Hirshfeld_charge_e": 0.05, "Hirshfeld_spin": 0.07}], "angles_degrees": {"C–Sn–C": [94, 96, 97, 116, 120]}, "zero_point_energy_eV": 4.041, "atoms_Å": "Sn 0.000 0.000 0.000; C -2.029 0.907 -1.185; H -2.781 0.243 -0.744; H -1.671 0.688 -2.197; H -1.987 1.942 -0.830; C 1.404 1.304 -0.868; H 1.413 1.180 -1.960; H 2.403 1.054 -0.478; H 1.177 2.349 -0.615; C -0.187 -1.975 -0.695; H 0.658 -2.562 -0.301; H -1.124 -2.423 -0.337; H -0.152 -2.003 -1.792; C -0.286 1.653 2.464; C -0.683 0.503 1.899; H -0.598 1.932 3.478; H 0.370 2.368 1.952; H -1.343 -0.181 2.443"}}], "run_times": ["ωB97X-D3(BJ) relaxations of a neutral species, with its vibrations, and its single points in four functionals and with spin–orbit coupling, and its ions at that structure, its Hartree–Fock orbitals and its dipole in small fields, in PySCF, 2 runs (14 to 18 atoms): 646 to 701 s each on 8 vCPUs (AMD EPYC).", "CCSD(T) in a quadruple-zeta basis, in PySCF, 15 runs (13 to 18 atoms): 121 to 5,559 s each on 16 vCPUs (AMD EPYC, Intel Xeon).", "search over the ions' shapes, conformers and spins, with the learned potential OrbMol-v2, 5 runs (4 to 18 atoms): 24 to 114 s each on 4 vCPUs (AMD EPYC).", "ωB97X-D3(BJ) relaxations of a cation, with its vibrations, and its single points in four functionals and with spin–orbit coupling, in PySCF, 2 runs (14 to 18 atoms): 267 to 805 s each on 8 vCPUs (AMD EPYC).", "ωB97X-D3(BJ) relaxations of an anion, in PySCF (18 atoms): 451 s on 8 vCPUs (AMD EPYC).", "search over shapes, conformers and spins, with the learned potential OrbMol-v2 (14 atoms): 33 s on 4 vCPUs (AMD EPYC).", "ωB97X-D3(BJ) relaxations of an anion, with its vibrations, and its single points in four functionals and with spin–orbit coupling, in PySCF (14 atoms): 361 s on 8 vCPUs (AMD EPYC).", "ωB97X-D3(BJ) relaxations of a neutral species, with its vibrations, and its single points in four functionals and with spin–orbit coupling, and its ions at that structure, its Hartree–Fock orbitals and its dipole in small fields, in PySCF, 3 runs (4 to 13 atoms): 35 to 539 s each on 4 vCPUs (AMD EPYC).", "CCSD(T) in a quadruple-zeta basis, in PySCF, 6 runs (4 to 5 atoms): 9 to 20 s each on 4 vCPUs (AMD EPYC).", "ωB97X-D3(BJ) relaxations of a cation, with its vibrations, and its single points in four functionals and with spin–orbit coupling, in PySCF, 3 runs (4 to 13 atoms): 17 to 286 s each on 4 vCPUs (AMD EPYC).", "ωB97X-D3(BJ) relaxations of an anion, with its vibrations, and its single points in four functionals and with spin–orbit coupling, in PySCF, 3 runs (4 to 13 atoms): 29 to 330 s each on 4 vCPUs (AMD EPYC)."]}